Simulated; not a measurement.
{"formula": "NaAsS2", "space_group": "P2_1/c", "property": "lattice thermal conductivity", "of": {"temperature_K": 600}, "method": {"name": "the phonons' Boltzmann equation with three-phonon, four-phonon and isotope scattering, and wave-like tunnelling between branches, on forces from r²SCAN", "program": "The DFT code, phono3py 4.13 and FourPhonon 1.3, with our own scripts for the force constants", "known_error": "In our tests near 300 K, some in PBEsol, crystals that were too anharmonic for this method or had imaginary modes came out at 0.3 to 4 times the measured value."}, "notes": ["An element's sites are numbered in the order in which the structure lists them.", "Wavevectors q are in the reciprocal axes of the conventional cell.", "The remaining notes are on the crystal's structure and ground state.", "The gap in r²SCAN is typically 20 to 30% too narrow, by our tests."], "caution": "Some of these results are doubtful; see the notes after them.", "values": {"conductivity_W_per_m_K": null}, "structure": {"cell": {"a": 5.855, "b": 11.526, "c": 5.608, "beta": 90.65}, "sites": [["Na", "4e", -0.0013, 0.1248, 0.2631], ["As", "4e", 0.4423, 0.1444, 0.7499], ["S", "4e", 0.0725, 0.1258, 0.7644], ["S", "4e", 0.4942, 0.6606, 0.1605]], "relaxed_in": "r²SCAN", "starting_structure": "a measured one from the Crystallography Open Database"}, "ground_state": {"method": "r²SCAN", "program": "dft", "energy_above_hull_meV_per_atom": 0, "magnetic_order": "none"}, "notes_on_the_results": {"notes": ["The conductivity isn't settled, since at 600 K the calculated widths of its phonons are on average 8.0% of their frequencies, and we trust this perturbation theory only up to 8%. Without four-phonon scattering, whose calculated rates are unsure once they are so high, the mean width would be 4.9%. The fitted force constants give no imaginary phonon.", "The solution itself came to 1.02 W/(m K), as a mean over directions. That and the figures below may be far off, and count as no values. In our tests, crystals that were too anharmonic mostly came out at 0.4 to 0.9 times their measured conductivities, but CuI at 4 times. The force constants were fitted to the forces in 86 randomly displaced supercells, with Born charges found by perturbation theory with r²SCAN.", "By direction, the solution came to 0.70 W/(m K) along a, 0.67 along b and 1.71 along c.", "The heat capacity is 1.71 MJ/(m³ K). In displacements as large as classical thermal motion's, the cubic forces are 29% of the harmonic ones. The strongest bonds set that figure, which says little of a loosely held atom. Over all the modes, most of which carry little heat, the phonons' widths are on average 8.0% of their frequencies, and would be 4.9% without four-phonon scattering. Four-phonon collisions make 19% of the scattering of those that carry the heat.", "Half of the heat is carried by phonons below 42 cm⁻¹, and nine tenths below 132, in a spectrum that reaches 428 and whose widest gap runs from 341 to 395. Half is carried by free paths of over 6.4 nm, in modes that hold 2.0% of the heat capacity. Half is carried by phonons that are faster than 1.8 km/s, and half by those that live longer than 2.9 ps. These medians follow whichever modes still carry the heat, so more scattering can raise them. Those figures are of the mean over directions. In the worst one, half of the heat is carried by modes that hold 0.55% of the heat capacity, and the carriers' velocities have a median component that way of 1.2 km/s, and their lifetimes a median of 3.4 ps. In the best, those are 1.3%, 1.7 km/s and 2.8 ps.", "By frequency, in steps of 50 cm⁻¹ from zero, the shares of the heat are 61, 24, 6, 2, 1 and 2%, with 4% above 300. By branch, counted from the lowest at each wavevector, the first 6 carry 23, 22, 13, 10, 7 and 3%, and the other 42 together 21%.", "These are the 8 modes with the largest shares of the heat on this mesh of 495 wavevectors, each with its number of equivalent wavevectors, its frequency, speed and lifetime, and their joint share: branch 2 at q = (0, 0, 1/11), ×2, 9 cm⁻¹, 1.8 km/s, 98 ps, 2.9%; branch 2 at q = (0, 1/5, 0), ×2, 10 cm⁻¹, 1.7 km/s, 84 ps, 2.6%; branch 4 at q = (0, 1/5, 1/11), ×4, 28 cm⁻¹, 3.7 km/s, 9.6 ps, 2.3%; branch 3 at q = (1/9, 1/5, 1/11), ×4, 29 cm⁻¹, 3.2 km/s, 7.3 ps, 1.2%; branch 2 at q = (1/9, 0, 0), ×2, 10 cm⁻¹, 1.8 km/s, 34 ps, 1.2%; branch 1 at q = (0, 1/5, 1/11), ×4, 11 cm⁻¹, 1.6 km/s, 24 ps, 1.1%; branch 1 at q = (0, 0, 1/11), ×2, 8 cm⁻¹, 1.8 km/s, 36 ps, 1.1%; branch 1 at q = (1/9, 1/5, 0), ×4, 12 cm⁻¹, 1.5 km/s, 23 ps, 1.0%. The modes nearest Γ also stand for the longer waves that the mesh misses, so their shares, and those of the lowest frequencies, depend on the mesh. The four-phonon rates are sampled at random, so the lifetime and share of a mode that is scattered mostly that way can be far off.", "It would be 21% higher without four-phonon scattering, the same with one isotope of each element, and 1% lower by relaxation times, which treat every collision as resisting the flow. Tunnelling between modes gives 23% of it, or 0.23 W/(m K), which is left out of the shares of the heat above. Our own correction for the longest sound waves, which phono3py's mesh samples poorly, gives 7% of the conductivity. In grains of 100 nm, whose walls scatter every phonon, it is 0.92 W/(m K), or 90% as much. That includes 0.23 W/(m K) of tunnelling, which was calculated again with the walls' scattering added to the modes' widths. Of the heat in those grains, tunnelling aside, half is carried below 47 cm⁻¹ and nine tenths below 151, and the lowest three branches carry 54%. With tunnelling, the conductivity within such a grain is 0.64 W/(m K) along a, 0.58 along b and 1.53 along c. Tunnelling isn't calculated again for the mean values without four-phonon scattering and with one isotope of each element, but is held at 0.23 W/(m K).", "By the fitted force constants, the lowest optical mode at Γ is 27 cm⁻¹, moving the atoms mostly along a, with 47% of its kinetic energy on As, 41% on S (23% on S2 and 18% on S1) and 11% on Na; and the lowest mode of the waves that double the cell, at q = (0, 1/2, 0), is 18 cm⁻¹, with 47% of its kinetic energy on As, 40% on S (22% on S2 and 18% on S1) and 13% on Na. Under 40 cm⁻¹ the fit can be off by tens of cm⁻¹, and can hide a weak instability. A mode can be low because its atoms are heavy, so these shares needn't show which atom is held most loosely.", "At 600 K its phonons are strongly damped. Heat then also shifts their frequencies, which is left out, and can change the value by a third or more.", "A separate calculation of its harmonic spectrum, by frozen waves, found no imaginary mode at its own wavevectors."]}, "run_times": {"this_property": ["Drawing of randomly displaced supercells: 1 s on 4 vCPUs (AMD EPYC).", "r²SCAN single point, 90 runs: from 8 s (48 atoms, 6 k-points) to 27 s (80 atoms, 2×2×2 k-mesh) on 16 vCPUs (AMD EPYC), summing to 22 min.", "r²SCAN DFPT permittivity and Born charges with their ground state (16 atoms, 48 k-points, further k-points of its own for the field's response): 90 s on 16 vCPUs (Intel Xeon).", "phono3py and FourPhonon, phonon Boltzmann transport with three-phonon scattering and randomly sampled four-phonon processes, after a fit of force constants to given forces (16 atoms, 495 three-phonon q-points): 5.2 min on 16 vCPUs (AMD EPYC).", "Together these used 7.5 vCPU-hours."]}}